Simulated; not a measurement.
{"formula": "LaNiN3", "space_group": "C2/m", "property": "elastic stiffness", "method": {"name": "r²SCAN, from the stresses under strains of about 1% with the atoms relaxed, at 0 K", "program": "dft", "known_error": "In our tests of r²SCAN on semiconductors and insulators without moments, the bulk modulus was typically 6% from the measured one (167 crystals), and the shear modulus 4%, mostly too high (57). The strained cells have tetrahedra with Blöchl's correction."}, "notes": ["The constants are the independent ones, in Voigt's notation, with x along a and y in the plane of a and b.", "The first three moduli are a polycrystal's, as Hill's means of Reuss's and Voigt's bounds, and they give the sound speeds and the Debye temperature. The hydrostatic bulk modulus is a single crystal's, in the limit of zero pressure. The minimum conductivity is Cahill's estimate of what vibrations alone would carry in the same solid fully disordered, at high temperature, and isn't the crystal's.", "An elastically stable crystal can still have unstable vibrations."], "caution": "Some of these results are doubtful; see the notes after them.", "structure": {"cell": {"a": 10.706, "b": 3.96, "c": 7.822, "beta": 105.59}, "sites": [["La", "4i", 0.1584, 0, 0.3139], ["Ni", "4i", 0.4392, 0, 0.3266], ["N", "4i", 0.3515, 0, 0.952], ["N", "4i", 0.3702, 0, 0.5256], ["N", "4i", 0.3879, 0, 0.105]], "relaxed_in": "r²SCAN", "starting_structure": "a calculated one, made by putting other elements into a structure from the Materials Project or the Crystallography Open Database and relaxing it with the learned potential PET-OMat"}, "values": {"bulk_modulus_GPa": 69.0, "shear_modulus_GPa": 21.9, "young_modulus_GPa": 59.5, "poisson_ratio": 0.36, "elastically_stable": true, "elastic_constants_GPa": {"C11": 124, "C12": 44.6, "C13": 29.1, "C22": 96.7, "C23": 55.6, "C33": 161, "C44": 13.9, "C55": 15.6, "C66": 13.5, "C15": -4.1, "C25": -4.2, "C35": -12.4, "C46": -0.9}, "density_g_per_cm3": 4.98, "hydrostatic_bulk_modulus_GPa": 66.9, "bulk_modulus_bounds_GPa": [66.9, 71.1], "shear_modulus_bounds_GPa": [18.5, 25.4], "universal_anisotropy_index": 1.9, "bulk_over_shear_modulus": 3.15, "young_moduli_along_x_y_z_GPa": [103, 67.4, 123], "linear_compressibilities_along_x_y_z_per_TPa": [5.23, 6.11, 3.61], "longitudinal_sound_speed_km_per_s": 4.44, "transverse_sound_speed_km_per_s": 2.1, "mean_sound_speed_km_per_s": 2.36, "debye_temperature_K": 279, "minimum_lattice_thermal_conductivity_W_per_m_K": 0.76}, "ground_state": {"method": "r²SCAN", "program": "dft", "energy_above_hull_meV_per_atom": 48, "magnetic_order": "none"}, "notes_on_the_results": {"notes": ["The crystal is so anisotropic that its polycrystal's shear modulus, and what follows from that, is only a rough guide.", "The remaining notes are on the crystal's structure and ground state.", "In r²SCAN, a gap as narrow as this crystal's is often half the real one, or less."]}, "run_times": {"this_property": ["r²SCAN relaxation in a fixed cell for the elastic constants, 8 runs (10 atoms, 2,601 k-points): from 36 s to 2.3 min (both of those: 7 steps) on 16 vCPUs, summing to 11 min."]}}